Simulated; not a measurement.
{"step": "Ti(NH3)CpCl2* → Ti(NH3)CpCl* + Cl*", "abbreviations": {"Cp": "cyclopentadienyl, C5H5"}, "face": "TiN(100)", "about": "Part of a network of reactions for the thermal atomic layer deposition of TiN on itself. The slab was cut from the crystal at rev-vdW-DF2's lattice (a = 4.230 Å), and is 6.4 Å thick, with its lowest 50% of atoms held and N and Ti outermost. In rev-vdW-DF2 it had the lowest surface energy of 6 endings with the film's own formula, of 6 low-index faces that aren't polar, each in its smallest cell. In rev-vdW-DF2's tests of this slab with Cl, CO and an adatom, a finer k-mesh than the energies' moved an energy of adsorption by up to 0.03 eV (1.4%), a wider cell (where the site was the same) by 0.010 eV (0.5%), and more held layers by 0.12 eV (6.2%), where the percentages are of those energies' mean size. Its low work function can bring the program's warning of density in the vacuum, but 7.5 Å more vacuum moved the energies of NH₃, NH₂ and Br by under 0.001 eV (0.1% of their binding). Vibrations are taken on a rigid slab, so by the reduced mass the stretch of a bond to one of its N, other than H's, can be a quarter or more too low.", "method": "Plane-wave PAW DFT in our DFT code. rev-vdW-DF2 made the structures and vibrations, from starts that learned potentials proposed, and r²SCAN+rVV10, optB88-vdW and RPBE are single points on those structures. optB88-vdW is close kin to rev-vdW-DF2, so their agreement shows little, and RPBE has no dispersion, so it binds large fragments too weakly. A star marks what is adsorbed. Each fragment is alone in its cell on a clean face, where a film that grows is crowded and rough. Energies are electronic, with no zero-point energy unless they say so. The slab is Ti48N48, with its lowest 48 atoms held, in a cell of 1.07 nm² by 25 Å, with a dipole correction. Its k-mesh is 2×2 shifted for structures and 3×3 for energies, which are extrapolated from a Gaussian smearing of 0.2 eV. Each energy had a search for lower electronic states. rev-vdW-DF2's also tested for a magnet, and the other methods have spin only where it found one. Wavenumbers are with the slab held still, so by the reduced mass the stretch of a bond to one of its atoms is too low, by up to about half where that atom is much the lighter. Reactants and products are each at their lowest found, and apart, from runs that aren't among those timed here. Atoms count as bonded within 1.22 times the sum of their covalent radii plus 0.1 Å, and hollows of different stacking aren't told apart.", "search": "The learned potential PET-MAD began 18 scans and 40 guesses with the bonds half made, and refined the lowest, which it also tried at 24 other places. Another learned potential climbed from 32 copies of the lowest tops. DFT tried 2 of the lowest paths, and a lower one may exist. Moves between sites and conformers are taken to be faster than the step. One calculator jumped between all these structures, which is the likely cause of any warning on its trajectory's energy.", "known_errors": ["Against 15 barriers of small molecules on Ru, Rh, Ir and NiAl, derived from measurements (three are those of functionals that match molecular beams, one of them RPBE), the mean absolute error was 0.41 eV (46% of the mean size) in rev-vdW-DF2, 0.50 (55%) in r²SCAN+rVV10, 0.35 (39%) in optB88-vdW and 0.16 (18%) in RPBE. On average rev-vdW-DF2 put the 7 from the gas 0.56 eV (77%) too low, the 5 splittings on the surface 0.29 eV (31%) too low and the 3 recombinations 0.28 eV (22%) too high. In rev-vdW-DF2, 29 differences between them of over 0.2 eV (0.87 on average) were 58% off, and 86% had the right sign. So rev-vdW-DF2 missed our pass mark (0.2 eV and 25%, with differences under 50% off and 85% right in sign). RPBE met it. Trends between faces are barely tested. No measured case had a halogen, a precursor or a large ligand, or was on Mo or a silicide.", "In all 26 whole reactions that were checked against tabulated enthalpies (of metal halides, carbonyls and RuO₄), all four methods put the way from the gaseous precursor to the film too far uphill, by a mean 1.6 to 1.9 eV a molecule (47% to 57% of the mean size). Their spread doesn't show this error, and how it's shared among the steps is unknown.", "A random 162 steps were searched again on PET-MAD alone, about three times as hard and from another seed. In rev-vdW-DF2 its top was over 0.1 eV lower (about 14% of a typical barrier) in 24, and that much higher in 11. Only 10 of the lower ones were converged saddles that lead to the products, and those were at most 0.5 eV lower.", "As a test of the program alone, VASP made r²SCAN+rVV10 single points on the same structures for 1099 steps of smaller fragments without spin. Its barriers differed from our DFT code's by a mean 0.004 eV (0.6% of their mean size), and by at most 0.03."], "outcome": "The top is a saddle that was converged on DFT's forces, with a negative curvature along its mode. DFT relaxations from its two sides gave the structures before and after it. Those could stop at 0.05 eV/Å, so either may be a shelf and no true minimum.", "top_above_the_reactants_eV": {"rev-vdW-DF2": 0.2, "r²SCAN+rVV10": 0.08, "optB88-vdW": 0.18, "RPBE": 0.14, "range": "0.12 eV, 80% of their mean size (0.12 eV without RPBE)"}, "reaction_energy_eV": {"rev-vdW-DF2": -0.08, "r²SCAN+rVV10": -0.29, "optB88-vdW": -0.09, "RPBE": -0.28, "range": "0.21 eV, 114% of their mean size (0.21 eV without RPBE)", "signs": "agree"}, "rates": {"about": "By transition-state theory, at kT/h over the highest in free energy of the top and the two sides, with no tunnelling, diffusion or count of equivalent paths. Where two fragments meet, a constant is per site, and is to be multiplied by both coverages. The adsorbate's atoms vibrate harmonically on a rigid slab, with imaginary modes and those under 50 cm⁻¹ raised to that, which understates the entropy of what is loosely bound.", "°C": [200, 300, 400], "forward": {"rev-vdW-DF2_zero_point_change_to_the_top_eV": -0.02, "rev-vdW-DF2_prefactor_over_the_top_at_300_°C_per_s": "3.2e+12", "log10_rate_constant_per_s": {"rev-vdW-DF2": [10.6, 10.9, 11.2], "r²SCAN+rVV10": [11.9, 12.0, 12.1], "optB88-vdW": [10.7, 11.1, 11.3], "RPBE": [11.2, 11.4, 11.6], "range": [1.3, 1.1, 0.9], "range_without_RPBE": [1.3, 1.1, 0.9]}}, "backward": {"rev-vdW-DF2_zero_point_change_to_the_top_eV": 0.01, "rev-vdW-DF2_prefactor_over_the_top_at_300_°C_per_s": "2.3e+12", "log10_rate_constant_per_s": {"rev-vdW-DF2": [9.3, 9.8, 10.2], "r²SCAN+rVV10": [8.3, 9.0, 9.5], "optB88-vdW": [9.2, 9.8, 10.2], "RPBE": [7.8, 8.6, 9.1], "range": [1.5, 1.2, 1.1], "range_without_RPBE": [1.0, 0.8, 0.7]}}}, "in_rev-vdW-DF2": {"apart": {"Ti(NH3)CpCl2*": "Ti to 1 N and 4 Ti; Cl to 1 Ti (×2)", "Ti(NH3)CpCl*": "Ti to 1 N and 4 Ti; Cl to 1 Ti", "Cl*": "Cl to 1 Ti"}, "along_the_path": {"before": {"eV_against_the_top_on_the_structures_mesh": -0.2, "parting_Ti1–Cl13_Å": 2.52, "bonded": "Ti to 1 N and 4 Ti; Cl to 1 Ti (×2)"}, "top": {"eV_against_the_top_on_the_structures_mesh": 0.0, "parting_Ti1–Cl13_Å": 3.19, "bonded": "Ti to 1 N and 4 Ti; Cl to 1 Ti (×2)"}, "after": {"eV_against_the_top_on_the_structures_mesh": -0.53, "parting_Ti1–Cl13_Å": 4.54, "bonded": "Ti to 1 N and 4 Ti; Cl to 1 Ti (×2)"}}, "at_the_top": {"bonds_to_the_slab_Å": {"Ti1–N(s)": [2.08], "Ti1–Ti(s)": [3.04, 3.04, 3.23, 3.29], "Cl12–Ti(s)": [2.5], "Cl13–Ti(s)": [2.63]}, "own_bonds_Å": {"Ti1–C2": 2.37, "Ti1–C4": 2.38, "C2–C4": 1.43, "Ti1–C6": 2.4, "C4–C6": 1.42, "Ti1–C8": 2.41, "C6–C8": 1.42, "Ti1–C10": 2.39, "C2–C10": 1.42, "C8–C10": 1.42, "Ti1–Cl12": 2.42, "Ti1–N14": 2.26}, "bader_charge_e": -0.33, "bader_charges_e": {"Ti1": 1.57, "C2": -0.26, "C4": -0.14, "C6": -0.14, "C8": -0.14, "C10": -0.12, "Cl12": -0.68, "Cl13": -0.73, "N14": -1.11}, "work_function_eV": {"clean": 3.17, "with_it": 3.22}, "d_band_centre_of_the_bonded_atoms_when_clean_eV": 0.79, "moment_of_the_cell_μB": 0.55, "largest_move_of_a_slab_atom_Å": 0.17, "wavenumbers_cm-1": "93i 57 67 79 95 100 116 143 155 164 182 193 213 224 243 272 310 331 361 532 590 594 606 785 790 816 829 838 882 911 997 1008 1046 1054 1124 1164 1239 1355 1364 1417 1422 1565 1600 3025 3125 3143 3150 3167 3239 3356 3410", "structure_Å": "Ti1 0.00 0.00 2.21; C2 0.71 -2.22 2.66; H3 0.86 -3.05 1.96; C4 1.72 -1.35 3.16; H5 2.73 -1.25 2.76; C6 1.18 -0.59 4.22; H7 1.70 0.18 4.78; C8 -0.17 -1.00 4.40; H9 -0.88 -0.60 5.12; C10 -0.46 -2.00 3.44; H11 -1.42 -2.49 3.29; Cl12 -2.41 0.06 2.43; Cl13 2.81 1.50 2.40; N14 -0.17 2.14 2.93; H15 -0.87 2.77 2.53; H16 -0.40 2.07 3.93; H17 0.77 2.55 2.85; Ti(s) -0.33 2.29 -0.14; Ti(s) 2.24 0.63 -0.03; Ti(s) -2.05 -0.25 -0.02; Ti(s) 0.51 -1.96 -0.06; N(s) 0.10 0.18 0.14"}}, "notes_on_the_results": {"doubts": ["The minimum just after the top lies 0.26 eV below the products apart, so the way back from there is that much higher."]}, "run_times": ["a search for a fragment's poses with the learned potential PET-MAD (113 atoms): 664 s on 16 vCPUs (AMD EPYC).", "a search for a step's saddles with the learned potential PET-MAD (113 atoms): 1,010 s on 16 vCPUs (AMD EPYC).", "rev-vdW-DF2 search for a saddle and its ends in our DFT code, with the learned potential PET-MAD choosing the steps (113 atoms): 871 s on 16 vCPUs (AMD EPYC).", "rev-vdW-DF2 relaxation of a slab in our DFT code (96 atoms): 72 s on 16 vCPUs (Intel Xeon).", "rev-vdW-DF2 single point on a slab in our DFT code, with a search for lower electronic states, 2 runs (96 atoms): 53 to 339 s each on 16 vCPUs (AMD EPYC, Intel Xeon).", "r²SCAN+rVV10 single point on a slab in our DFT code, with a search for lower electronic states (96 atoms): 141 s on 16 vCPUs (AMD EPYC).", "optB88-vdW single point on a slab in our DFT code, with a search for lower electronic states (96 atoms): 53 s on 16 vCPUs (AMD EPYC).", "RPBE single point on a slab in our DFT code, with a search for lower electronic states (96 atoms): 125 s on 16 vCPUs (Intel Xeon).", "searches for saddles and their ends with a learned potential, and not DFT (113 atoms): 19 s on one shared H100.", "rev-vdW-DF2 single point on a slab in our DFT code, with a search for lower electronic states (113 atoms): 308 s on 32 vCPUs (AMD EPYC).", "r²SCAN+rVV10 single point on a slab in our DFT code, with a search for lower electronic states (113 atoms): 215 s on 32 vCPUs (AMD EPYC).", "optB88-vdW single point on a slab in our DFT code, with a search for lower electronic states (113 atoms): 180 s on 32 vCPUs (AMD EPYC).", "RPBE single point on a slab in our DFT code, with a search for lower electronic states (113 atoms): 191 s on 32 vCPUs (AMD EPYC).", "rev-vdW-DF2 force constants of an adsorbate by finite differences in our DFT code, 3 runs (113 atoms): 1,261 to 4,009 s each on 16 vCPUs (AMD EPYC, Intel Xeon)."]}